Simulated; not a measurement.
{"formula": "Ba2NbO3N", "space_group": "Immm", "property": "band gap under pressure", "method": {"name": "r²SCAN, from cells of slightly less and more volume with the shape and atoms relaxed, at 0 K", "program": "dft", "known_error": "In our tests of r²SCAN on nine mostly stiff crystals without moments, the gap's dE/d ln V was on average 1.0 eV from the measured one and its dE/dP 7 meV per GPa, though a soft crystal's error per GPa can be many times that."}, "caution": "The crystal's structure or ground state is in some doubt; see the notes after the results.", "structure": {"cell": {"a": 4.102, "b": 4.116, "c": 13.481}, "sites": [["Ba", "4i", 0, 0, 0.3546], ["Nb", "2a", 0, 0, 0], ["O", "2b", 0, 0.5, 0.5], ["O", "4i", 0, 0, 0.1511], ["N", "2d", 0.5, 0, 0.5]], "relaxed_in": "r²SCAN", "starting_structure": "a calculated one from the Alexandria database"}, "values": {"gap_slope_with_pressure_meV_per_GPa": -8.8, "gap_slope_with_log_volume_eV": 1.05, "least_direct_gap_slope_with_log_volume_eV": 1.05, "hydrostatic_bulk_modulus_GPa": 119}, "ground_state": {"method": "r²SCAN", "program": "dft", "energy_above_hull_meV_per_atom": 44, "band_gap_eV": 0.57, "magnetic_order": "none"}, "notes_on_the_results": {"notes": ["With 2% less and more volume (steps of 0.02 in ln V), and the shape and atoms relaxed, the pressure changes by +2.53 and −2.22 GPa, which is a bulk modulus of 119 GPa. Each 1% of volume changes a by 0.29%, b by 0.27% and c by 0.45%.", "The r²SCAN gap changes by −23 meV when squeezed and by +19 meV when stretched, so dE/d ln V is 1.05 eV and dE/dP is −8.8 meV per GPa.", "The gap stays direct, so the least direct gap has nearly the same slope.", "The remaining notes are on the crystal's structure and ground state.", "The crystal lies 44 meV per atom above another structure of this formula, one from OQMD in space group Cmcm.", "At its size, the gap in r²SCAN is typically 20 to 40% too narrow, by our tests, and can be under half the real one."]}, "run_times": {"this_property": ["r²SCAN relaxation in a fixed cell, 5 runs (7 atoms, 336 k-points): from 8 s (2 steps) to 51 s (4 steps) on 16 vCPUs (Intel Xeon), summing to 92 s.", "r²SCAN relaxation in a fixed cell (7 atoms, 336 k-points, 3 steps): 52 s on 4 vCPUs (Intel Xeon).", "r²SCAN single point with band energies, 3 runs (7 atoms, 240 k-points, bands at 60 k-points): 34 to 35 s each on 4 vCPUs (Intel Xeon), summing to 1.7 min.", "Together these used 35 vCPU-minutes."]}}